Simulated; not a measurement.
{"formula": "Fr2Mn3Cl8", "space_group": "C2/m", "property": "band gap", "method": {"name": "HSE06, without phonons or spin–orbit coupling, but for the values that name the coupling", "program": "dft"}, "notes": ["Whether the gap is direct is judged in the zone of the magnetic cell, which is twice as large as the crystal's primitive cell and folds its bands.", "Excitations within a partly filled d shell can absorb light far below this gap.", "That is with the moments along c, and is only an estimate, since a magnet's band edges may be other states in the two methods.", "The remaining notes are on the crystal's structure and ground state.", "Nearly all the compounds of Fr from which the hull is built are copies of like elements' compounds, so a missing competing phase is likelier than usual.", "r²SCAN+U+rVV10 can choose the wrong magnetic order, or give one to a crystal that really has none."], "structure": {"cell": {"a": 16.714, "b": 7.603, "c": 6.584, "beta": 106.39}, "sites": [["Fr", "4i", 0.2615, 0, 0.8286], ["Mn", "2a", 0, 0, 0], ["Mn", "4h", 0, 0.2599, 0.5], ["Cl", "4i", 0.0881, 0, 0.3925], ["Cl", "4i", 0.4027, 0, 0.5439], ["Cl", "8j", 0.0838, 0.2322, 0.8813]], "relaxed_in": "r²SCAN+U+rVV10 (U = 1.7 eV on Mn)", "starting_structure": "a guess, made by putting other elements into another crystal's structure, with its cell estimated from like compounds, by learned potentials and a fit to DFT's volumes"}, "values": {"band_gap_eV": 4.57, "gap_type": "indirect", "least_direct_gap_eV": 4.67, "band_gap_with_spin_orbit_eV": 4.57, "sizes_of_the_largest_moments_within_atomic_spheres_μB": {"Mn": 4.5}}, "ground_state": {"method": "r²SCAN+U+rVV10", "program": "dft", "energy_above_hull_meV_per_atom": 73, "band_gap_eV": 3.8, "band_gap_with_spin_orbit_eV": 3.8, "magnetic_order": "antiferromagnetic"}, "notes_on_the_results": {"notes": ["Spin–orbit coupling doesn't change the gap in r²SCAN+U+rVV10 on this structure, and so is taken not to change HSE06's."], "on_the_method": {"known_error": "We have no test on such salts of divalent manganese, and in our tests on ten ionic halides without moments, to which it gave 4 to 6 eV, HSE06 was 1.1 to 2.6 eV narrower than the measured band gap."}}, "run_times": {"this_property": ["HSE06 single point with band energies (26 atoms, 6 k-points, bands at 2 k-points, spin-polarised): 56 s on 32 vCPUs (Intel Xeon)."]}}